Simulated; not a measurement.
{"formula": "Tl2AgScCl6", "space_group": "R-3", "property": "electric field gradients and quadrupole couplings", "method": {"name": "r²SCAN+rVV10", "program": "dft", "known_error": "In our tests on 74 crystals, 83 quadrupole couplings of various elements lay typically 10% from the measured ones, and within 25% four times in five, though small ones can be far off."}, "notes": ["The gradients are for atoms at rest. Vzz is the tensor's principal value of largest size. A coupling is the size of eQVzz/h, for the isotope's tabulated quadrupole moment Q (Stone, IAEA, INDC(NDS)-0833, 2021).", "Spin–orbit coupling is left out, which can move the gradients at and beside Tl. In our tests it moved some heavy elements' by next to nothing, and Bi's in Bi₂Se₃ by over half.", "We haven't compared a gradient at Tl with measurement, so the known error doesn't cover it.", "The remaining notes are on the crystal's structure and ground state.", "r²SCAN+rVV10 puts Cu's and Ag's filled d levels too high, so such a compound's gap is typically 1 to 2 eV too narrow, and can close.", "With spin–orbit coupling a gap in r²SCAN+rVV10 is usually too narrow, so it needn't be nearer the real one than the gap without."], "structure": {"cell": {"a": 7.311, "c": 16.948}, "sites": [["Tl", "6c", 0, 0, 0.2483], ["Ag", "3a", 0, 0, 0], ["Sc", "3b", 0, 0, 0.5], ["Cl", "18f", 0.0204, 0.4452, 0.25]], "relaxed_in": "r²SCAN+rVV10", "starting_structure": "a calculated one from the Open Quantum Materials Database"}, "values": {"sites": {"Tl": {"Vzz_1e21_V_per_m2": 5.18, "asymmetry": 0.0}, "Ag": {"Vzz_1e21_V_per_m2": 1.89, "asymmetry": 0.0}, "Sc": {"Vzz_1e21_V_per_m2": 0.35, "asymmetry": 0.0, "isotope": "45Sc", "quadrupole_coupling_size_MHz": 1.87, "highest_NQR_line_MHz": 0.401}, "Cl": {"Vzz_1e21_V_per_m2": 6.18, "asymmetry": 0.05, "Vzz_axis": "towards a neighbouring Sc", "isotope": "35Cl", "quadrupole_coupling_size_MHz": 12.2, "highest_NQR_line_MHz": 6.11}}}, "ground_state": {"method": "r²SCAN+rVV10", "program": "dft", "energy_above_hull_meV_per_atom": 5, "magnetic_order": "none"}, "notes_on_the_results": {"notes": ["Among the atoms of Cl, Vzz lies along 3 different directions.", "By Löwdin's projections, Cl's p orbital along the axis of Vzz holds 1.78 electrons, and the two across it 1.86 each on average. These counts move charge from anions to cations, so they compare only between sites with like neighbours, and to about 0.03 electron. In our tests an imbalance of under 0.2 electron followed the gradient poorly.", "The remaining notes are on the crystal's structure and ground state.", "The crystal lies 5 meV per atom above another structure of this formula, one from Alexandria in space group P2_1/c."]}, "run_times": {"this_property": ["r²SCAN+rVV10 single point with electric field gradients (10 atoms, 162 k-points): 14 s on 4 vCPUs (AMD EPYC).", "r²SCAN+rVV10 single point (10 atoms, 162 k-points): 41 s on 4 vCPUs (Intel Xeon).", "Together these used 3.7 vCPU-minutes."]}}